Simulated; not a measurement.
{"series": "Loss of F from MgFZ as a radical, in the gas", "what_changes": "the ligand Z, which stays", "about": "These values are gathered from the members' own records, and the series may have further members that aren't given here. A pair of members is compared in the methods that have both. The methods disagree on it if two put it in opposite orders, each by more than any stated margin, and it's otherwise too close to tell if one is within that margin. Signs are counted likewise. A percentage is null where the mean size is within the margin. Agreement between methods doesn't show that they're right.", "quantities": [{"quantity": "the reaction's enthalpy at 298 K, in kJ/mol", "methods_and_checks": ["Single points, in Gaussian bases, on PBE0-D3(BJ) structures, with shared vibrational and spin–orbit terms. CCSD(T) is in a triple-zeta basis, with MP2's correction to quadruple zeta. A member may never have been made. The check that follows covers only the members that are marked as within it. On 36 measured main-group bond enthalpies (nearly all to H, halogens or alkyls, and none of them to Ga or In), ωB97M-V is off by a mean of 10 kJ/mol (3.1%), and passes the marks that were set beforehand."], "members": [{"member": "MgCpF (Z = Cp)", "ωB97M-V": 594.7, "PBE0-D3(BJ)": 567.1, "r²SCAN-D4": 579.6, "ωB97M(2)": 574.4, "CCSD(T)": 590.4}, {"member": "MgF2 (Z = F)", "ωB97M-V": 580.0, "PBE0-D3(BJ)": 554.1, "r²SCAN-D4": 566.7, "ωB97M(2)": 560.4, "CCSD(T)": 580.3}, {"member": "MgFCl (Z = Cl)", "ωB97M-V": 580.6, "PBE0-D3(BJ)": 553.6, "r²SCAN-D4": 567.2, "ωB97M(2)": 561.9, "CCSD(T)": 579.9}], "agreement": {"margin": 4.0, "all methods": {"on_each_member's_sign": {"agree": 3, "disagree": 0}, "on_each_pair's_order": {"agree": 2, "disagree": 0, "too_close_to_tell": 1}}, "PBE0-D3(BJ) against ωB97M-V": {"on_each_member's_sign": {"agree": 3, "disagree": 0}, "on_each_pair's_order": {"agree": 2, "disagree": 0, "too_close_to_tell": 1}, "mean_difference": -26.8, "mean_absolute_difference_as_percent_of_the_mean_size": 4.6, "mean_absolute_difference_in_changes_between_members_as_percent_of_their_mean_size": 11.6}, "r²SCAN-D4 against ωB97M-V": {"on_each_member's_sign": {"agree": 3, "disagree": 0}, "on_each_pair's_order": {"agree": 2, "disagree": 0, "too_close_to_tell": 1}, "mean_difference": -13.9, "mean_absolute_difference_as_percent_of_the_mean_size": 2.4, "mean_absolute_difference_in_changes_between_members_as_percent_of_their_mean_size": 12.2}, "ωB97M(2) against ωB97M-V": {"on_each_member's_sign": {"agree": 3, "disagree": 0}, "on_each_pair's_order": {"agree": 2, "disagree": 0, "too_close_to_tell": 1}, "mean_difference": -19.5, "mean_absolute_difference_as_percent_of_the_mean_size": 3.3, "mean_absolute_difference_in_changes_between_members_as_percent_of_their_mean_size": 10.9}, "CCSD(T) against ωB97M-V": {"on_each_member's_sign": {"agree": 3, "disagree": 0}, "on_each_pair's_order": {"agree": 2, "disagree": 0, "too_close_to_tell": 1}, "mean_difference": -1.57, "mean_absolute_difference_as_percent_of_the_mean_size": 0.3, "mean_absolute_difference_in_changes_between_members_as_percent_of_their_mean_size": 31.3}}}, {"quantity": "the length of the bond that breaks, in Å", "methods_and_checks": ["Relaxed in PBE0-D3(BJ), in the DFT code. On 33 measured gas-phase bond lengths, PBE0-D3(BJ) is off by a mean of 0.009 Å (0.5%), and passes the marks that were set beforehand."], "members": [{"member": "MgCpF (Z = Cp)", "PBE0-D3(BJ)": 1.758}, {"member": "MgF2 (Z = F)", "PBE0-D3(BJ)": 1.747}, {"member": "MgFCl (Z = Cl)", "PBE0-D3(BJ)": 1.746}]}]}